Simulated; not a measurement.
{"formula": "Zr8CN2", "space_group": "C2/m", "property": "optical response and colour of a metal", "method": {"name": "r²SCAN", "program": "dft", "known_error": "In our tests on 21 metals, its reflectance near 633 nm missed the measured one by 4 percentage points in the median, but by 19 to 28 in copper, TiN and AuAl₂, and in an earlier test by 38 in VN."}, "notes": ["The spectrum is that of independent particles, without local fields or spin–orbit coupling. The free electrons' damping isn't calculated, but taken as 0.1 eV. The transitions between bands are smeared by 0.1 eV, and their lifetimes, which would smooth peaks and dips, are left out.", "A reflectance is a flat surface's at normal incidence, and the colour is that of its mirror reflection in daylight. They and ε are means over polarisations. The film is free-standing and has that mean ε, and the sunlight is AM1.5G. The sphere is far smaller than the wavelength, and a value for a range is a mean over photon energy.", "The lowest plasmon is taken as the first energy at which ε₁ rises through zero with an ε₂ under 2, or under 5 if that zero is sharp. The strongest peak of energy loss can lie far higher. Over 8 eV ε₁ often grazes zero, so the plasmon can be many eV wide, and another zero could have counted. Its energy hasn't been tested against measurement."], "structure": {"cell": {"a": 10.392, "b": 7.702, "c": 4.95, "beta": 90.68}, "sites": [["Zr", "4i", 0.1779, 0, 0.742], ["Zr", "4i", 0.3937, 0, 0.248], ["Zr", "8j", 0.1036, 0.21, 0.2399], ["C", "2a", 0, 0, 0], ["N", "4i", 0.3897, 0, 0.7476]], "relaxed_in": "r²SCAN", "starting_structure": "a calculated one from the Alexandria database"}, "values": {"unscreened_plasma_energy_of_free_electrons_eV": 2.15, "least_unscreened_plasma_energy_over_polarisations_eV": 2.08, "polarisation_of_plasmon_and_onset": "none, as they are those of the mean ε", "lowest_plasmon_eV": 16.82, "interband_onset_eV": null, "reflectance_percent": {"450 nm": 47, "550 nm": 50, "633 nm": 50, "650 nm": 50}, "permittivity_at_633_nm": {"ε1": 2.8, "ε2": 18}, "interband_ε2": {"0.5 eV": 72, "0.75 eV": 46, "1 eV": 33, "1.25 eV": 24, "1.5 eV": 21, "2 eV": 18, "3 eV": 12, "5 eV": 8.1}, "colour_CIELAB": {"L*": 76, "a*": -1, "b*": 3, "C*": 3}, "sunlight_absorbed_by_an_opaque_piece_percent": 46, "daylight_through_a_10_nm_film_percent": 26, "width_of_hyperbolic_range_eV": 0.0, "absorption_of_a_small_sphere_in_water_um2_per_um3": {"400 to 700 nm": 16, "700 to 1350 nm": 5.9}, "mean_interband_ε2_from_800_to_2500_nm": 36}, "ground_state": {"method": "r²SCAN", "program": "dft", "energy_above_hull_meV_per_atom": 80, "magnetic_order": "none"}, "notes_on_the_results": {"notes": ["The free electrons' plasma energy is 2.15 eV (2.3 at 30° from c, 2.1 at 30° from a and 2.1 along b). The mean ε₁ first rises through zero at 0.23 eV, but with an ε₂ of 133 that is too damped to count as a plasmon. The lowest zero that is sharp, or has little loss, is the plasmon at 16.82 eV.", "The mean ε₂ of the transitions between bands is already over 1 at 0.3 eV, the lowest energy that is looked at, so no onset is given. A clear window, in which it stays under 1 just above the plasmon, is looked for only where the plasmon lies under 5 eV.", "The absorption of a small sphere of it in water has no strong, clear peak between 0.5 and 5 eV, but rises to 51 μm² per μm³ by 5 eV. The sphere's plasmon needs ε₁ near −3.5 and a small ε₂.", "From 2.21 eV to 3.78 eV, ε₁ is negative for one polarisation and positive for another, and that is the widest of several such stretches. But to count as hyperbolic it has to be larger in size than ε₂ in both, and no such range is 0.05 eV wide. Within that stretch it comes nearest at 2.60 eV, where ε is −1.6 + 15i at 3° from c and 1.6 + 14i nearly perpendicular to the bc plane."]}, "run_times": {"this_property": ["r²SCAN single point with independent-particle optics (11 atoms, 288 k-points, 99 empty bands): 22 min on 16 vCPUs (AMD EPYC)."]}}